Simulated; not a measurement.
{"formula": "Ni3B7O13Cl", "space_group": "F-43c", "property": "piezoelectric response", "method": {"name": "r²SCAN+U (U = 2.4 eV on Ni), from the Berry phases and stresses of strained cells, the Born charges and the vibrations at Γ, at 0 K", "program": "dft", "known_error": "In our tests of r²SCAN on three crystals like wurtzite, d₃₃ was 2 to 20% from the measured one, and a soft crystal's coefficients, or those whose electrons' and atoms' parts largely cancel, can be much further off; none of those tests was on a magnet."}, "notes": ["The remaining notes are on the crystal's structure and ground state.", "In our tests on oxides of divalent Mn or Ni, the gap in r²SCAN with a U was mostly too narrow, by up to 1.8 eV.", "r²SCAN+U can choose the wrong magnetic order, or give one to a crystal that really has none."], "caution": "The crystal's structure or ground state is in some doubt; see the notes after the results.", "structure": {"cell": {"a": 11.988}, "sites": [["Ni", "24c", 0, 0.25, 0.25], ["B", "24d", 0.25, 0, 0], ["B", "32e", 0.0805, 0.0805, 0.0805], ["O", "8a", 0, 0, 0], ["O", "96h", 0.0182, 0.0984, 0.1803], ["Cl", "8b", 0.25, 0.25, 0.25]], "relaxed_in": "r²SCAN+U (U = 2.4 eV on Ni)", "starting_structure": "a calculated one from the Materials Cloud three-dimensional crystals database, as copied in the data set Massive Atomic Diversity"}, "values": {"largest_longitudinal_e_C_per_m2": null, "largest_longitudinal_d_pC_per_N": null, "largest_shear_d_pC_per_N": null, "size_of_hydrostatic_d_pC_per_N": null, "largest_longitudinal_g_mV_m_per_N": null, "largest_thickness_coupling_k2_percent": null, "largest_shear_thickness_coupling_k2_percent": null, "largest_clamped_film_e31f_C_per_m2": null, "largest_harvesting_figure_GPa": null, "e_C_per_m2": null, "d_pC_per_N": null}, "ground_state": {"method": "r²SCAN+U", "program": "dft", "energy_above_hull_meV_per_atom": 13, "magnetic_order": "antiferromagnetic"}, "notes_on_the_results": {"notes": ["No reliable coefficients were found. A vibration at Γ is imaginary, at 109i cm⁻¹, so in r²SCAN+U the crystal would distort, unless zero-point motion or heat holds it. The response to a strain is given only at a minimum. That vibration's kinetic energy is 57% Ni and 42% Cl. Moving the atoms along the vibration at 109i cm⁻¹ would lower the space group to R3c or Iba2, or further, depending on how its components are combined.", "The remaining notes are on the crystal's structure and ground state.", "The crystal lies 13 meV per atom above another structure of this formula, in space group Pca2_1."]}, "run_times": {"this_property": ["r²SCAN+U finite-difference Γ-point phonons with their ground state (48 atoms, 3×3×3 k-mesh, spin-polarised): 42 min on 16 vCPUs (AMD EPYC).", "r²SCAN+U single point with Berry-phase polarisation, 49 runs (48 atoms, 3×3×3 k-mesh, spin-polarised): 16 to 55 s each on 16 vCPUs, summing to 29 min.", "HSE06 single point (48 atoms, 2×2×2 k-mesh, spin-polarised): 4.2 min on 16 vCPUs (AMD EPYC).", "HSE06 DFPT permittivity and Born charges with their ground state (48 atoms, 2×2×2 k-mesh, further k-points of its own for the field's response, spin-polarised): 5.2 min on 32 vCPUs (AMD EPYC).", "Together these used 23 vCPU-hours."]}}